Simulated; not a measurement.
{"formula": "Lu2O3", "space_group": "Ia-3", "property": "Seebeck coefficient against doping and temperature", "of": {"carriers": "electrons"}, "method": {"name": "Boltzmann equation at a constant relaxation time, on HSE06's bands with spin–orbit coupling, as our own script fitted them to its levels and r²SCAN's", "program": "The DFT code and BoltzTraP2 26.3.1", "known_error": "In our only tests with gaps over 1 eV in r²SCAN, on three oxides and TiCoSb, whose gaps reach 2.2 eV, it fell short of all 14 measured coefficients, typically by a third."}, "notes": ["BoltzTraP2 interpolated the bands from 37 k-points that symmetry leaves distinct, and misses further points near the edges by about 2 meV.", "Each mass is that of one parabolic band with as many electrons and the same conductivity or Seebeck coefficient.", "While one sign of carrier conducts, the coefficient depends on how the relaxation time changes with energy, and not on its length. The second set of values has scattering in proportion to the density of states, which in doped crystals missed measurements by more, nearly always falling short, and sometimes had the wrong sign.", "The highest power factor is sought among the dopings of 10¹⁷ to 10²¹ per cm³ that give the coefficient the carriers' own sign, and leave the Fermi level within 0.5 eV of the gap.", "Doping only moves the Fermi level in the static crystal's bands, which is crude at 10²¹ per cm³. Phonon drag and polarons are left out, and whether the crystal can be so doped or so heated isn't calculated.", "The remaining notes are on the crystal's structure and ground state.", "The gap in r²SCAN is typically 20 to 30% too narrow, by our tests."], "caution": "Some of these results are doubtful; see the notes after them.", "values": {"net_doping_per_cm3": [1e+18, 1e+19, 1e+20, 1e+21], "seebeck_coefficient_microvolt_per_K": {"300 K": [-385, -196, -60, null], "600 K": [-475, -280, -111, null], "900 K": [-529, -333, -152, null]}, "seebeck_coefficient_with_scattering_by_density_of_states_microvolt_per_K": {"300 K": [-335, -153, -37, null], "600 K": [-425, -232, -73, null], "900 K": [-477, -281, -106, null]}, "conductivity_over_relaxation_time_1e18_per_ohm_m_s": {"300 K": [0.064, 0.64, 6.0, null], "600 K": [0.062, 0.61, 5.8, null], "900 K": [0.059, 0.59, 5.6, null]}, "fermi_level_above_the_conduction_band_bottom_eV": {"300 K": [-0.05, 0.02, 0.17, null], "600 K": [-0.16, -0.03, 0.16, null], "900 K": [-0.28, -0.1, 0.13, null]}, "conductivity_mass_in_electron_masses": {"300 K": [0.44, 0.44, 0.47, null], "600 K": [0.46, 0.46, 0.48, null], "900 K": [0.48, 0.48, 0.5, null]}, "seebeck_mass_in_electron_masses": {"300 K": [0.43, 0.43, 0.44, null], "600 K": [0.43, 0.44, 0.44, null], "900 K": [0.44, 0.44, 0.45, null]}, "highest_power_factor_over_relaxation_time_1e10_W_per_m_K2_s": {"300 K": 2.7, "600 K": 7.4, "900 K": 13}, "doping_at_that_power_factor_per_cm3": {"300 K": 3e+19, "600 K": 7e+19, "900 K": 1e+20}, "seebeck_coefficient_at_that_power_factor_microvolt_per_K": {"300 K": -131, "600 K": -135, "900 K": -137}, "gap_of_these_bands_eV": 5.32}, "structure": {"cell": {"a": 10.358}, "sites": [["Lu", "8a", 0, 0, 0], ["Lu", "24d", 0.2831, 0, 0.25], ["O", "48e", 0.0975, 0.1417, 0.6298]], "relaxed_in": "r²SCAN", "starting_structure": "a calculated one from the Materials Project"}, "ground_state": {"method": "r²SCAN", "program": "dft", "energy_above_hull_meV_per_atom": 0, "magnetic_order": "none"}, "notes_on_the_results": {"notes": ["The bands are r²SCAN's, corrected by a fit to HSE06's own levels at 39 k-points. Near the edges the fit misses a point that is left out of it by about 9 meV, on average.", "The bands have a gap of 5.32 eV, against a gap of 3.89 eV in r²SCAN with spin–orbit coupling.", "Within 0.3 eV of their bottom, the conduction bands have minima at Γ (one valley). Near the valence band's top the fit misses one of HSE06's own levels by 30 meV.", "A null Seebeck coefficient at one doping is where the Fermi level would lie over 0.5 eV beyond the gap, which wasn't calculated.", "The remaining notes are on the crystal's structure and ground state.", "Learned potentials relaxed some other structures of this formula and put them higher, and DFT didn't calculate them, so one may still be lower."]}, "run_times": {"this_property": ["r²SCAN+SOC single point with band energies, 5 runs (40 atoms, 3×3×3 k-mesh): from 1.9 min (bands at 3 k-points) to 11 min (bands at 31 k-points) on 16 vCPUs (AMD EPYC), summing to 32 min.", "Gaussian-process model of a hybrid's correction to the bands, 4 runs: 1 to 2 s each on 4 vCPUs (Intel Xeon), summing to 5 s.", "HSE06+SOC single point with band energies, 6 runs (40 atoms, 2×2×2 k-mesh, bands at 6 k-points, light settings): 13 to 27 min each on 32 vCPUs, summing to 2.0 h.", "BoltzTraP2, band interpolation and Boltzmann transport (40 atoms, 66 bands, 37 irreducible k-points): 9 s on 4 vCPUs (Intel Xeon).", "BoltzTraP2, band interpolation and search for valleys (40 atoms, 66 bands, 37 irreducible k-points): 2 s on 4 vCPUs (Intel Xeon).", "Together these used 74 vCPU-hours."]}}